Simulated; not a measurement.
{"formula": "Y2Mo4O15", "space_group": "P2_1/c", "property": "relaxed structure and ground state", "method": {"name": "revPBE+D3", "program": "dft", "in_general": "The crystal is relaxed with density functional theory in a plane-wave PAW code, using revPBE+D3, with spin. That is revPBE, a GGA functional, with the D3(BJ) correction for dispersion forces. DFT starts from a learned potential's guess (PET-MAD or PET-OMat) where that lies near the starting structure, and from the starting structure too where the guess goes far. A few collinear magnetic orders are tried wherever a moment survives, and the relaxation keeps the starting symmetry unless such an order lowers it. All this is at 0 K, for perfectly ordered crystals, without zero-point energy, spin–orbit coupling or a Hubbard U."}, "caution": "Some of these results are doubtful; see the notes after them.", "values": {"volume_Å3_per_atom": 15.91, "density_g_per_cm3": 3.98, "formation_energy_eV_per_atom": -2.346, "band_gap_eV": 3.36, "least_direct_gap_eV": 3.39, "magnetic_order": "none"}, "structure": {"cell": {"a": 6.864, "b": 9.615, "c": 10.51, "beta": 105.52}, "sites": [["Y", "4e", 0.2848, 0.0228, 0.7214], ["Mo", "4e", 0.123, 0.0954, 0.1569], ["Mo", "4e", 0.4206, 0.744, 0.9903], ["O", "2a", 0, 0, 0], ["O", "4e", 0.0575, 0.0305, 0.2965], ["O", "4e", 0.1089, 0.2229, 0.6431], ["O", "4e", 0.2588, 0.6344, 0.3826], ["O", "4e", 0.2775, 0.6573, 0.0835], ["O", "4e", 0.3794, 0.0563, 0.1829], ["O", "4e", 0.3765, 0.1681, 0.899], ["O", "4e", 0.4787, 0.1239, 0.6018]], "relaxed_in": "revPBE+D3", "starting_structure": "a measured one from the Crystallography Open Database", "before_relaxation": {"space_group": "P2_1/c", "cell": {"a": 6.819, "b": 9.591, "c": 10.53, "beta": 105.59}, "sites": [["Y", "4e", 0.2874, 0.023, 0.7232], ["Mo", "4e", 0.1211, 0.0951, 0.1561], ["Mo", "4e", 0.4183, 0.7432, 0.9887], ["O", "2a", 0, 0, 0], ["O", "4e", 0.0547, 0.028, 0.2933], ["O", "4e", 0.1112, 0.2242, 0.6464], ["O", "4e", 0.2545, 0.6345, 0.3824], ["O", "4e", 0.2776, 0.6528, 0.0796], ["O", "4e", 0.3781, 0.0569, 0.1832], ["O", "4e", 0.3824, 0.1682, 0.8995], ["O", "4e", 0.4782, 0.127, 0.6028]]}}, "measured": ["Measured at an unlisted temperature: a = 6.819 Å, b = 9.591 Å, c = 10.530 Å and β = 105.59° (Laufer et al., New Journal of Chemistry, 2013; COD 7054112). The relaxed volume is 0.8% larger. In the measured cell, the relaxed fractional coordinates put every atom within 0.06 Å of its measured place."], "notes_on_the_results": {"notes": ["Relaxed Y₂Mo₄O₁₅: space group P2_1/c, 42 atoms in the primitive cell, 15.91 Å³ per atom, 3.98 g/cm³", "Neighbours: Y has 7 O at 2.25 to 2.38 Å. Mo1 and Mo2 have 4 O at 1.75 to 1.88 Å [MoO₄ tetrahedron, angles 103 to 114°]. O1 has 2 Mo at 1.88 Å (180° apart). O2, O3, O4, O5, O6, O7 and O8 have 1 Mo at 1.75 to 1.79 Å and 1 Y at 2.25 to 2.38 Å. The shortest Y–Mo distance is 3.56 Å and Mo–Mo 3.76 Å.", "Formation energy: −2.346 eV per atom, from hcp Y (space group P6_3/mmc), bcc Mo (space group Im-3m) and O₂ molecules.", "D3's coefficients for Mo aren't steady in this crystal. As its lengths go from 85% to 102%, their change moves D3's energy by 87 meV per atom, by the program s-dftd3. In our tests of HSE06+D3, crystals in which it moved by over 8 meV per atom typically came out 2% larger in volume than in r²SCAN+rVV10, and others 3% smaller. So this cell and its energy may be false.", "Magnetism: no moments survive from a start with parallel spins.", "Band gap (revPBE+D3): 3.36 eV, indirect, from the zone-boundary point k = (0.5, 0, 0) to Γ. The least direct gap is 3.39 eV, at the zone-boundary point k = (0.5, 0, 0). Here k is in the reciprocal axes of the conventional cell."], "on_the_method": {"caveats": ["D3's coefficients for Mo aren't steady in this crystal. As its lengths go from 85% to 102%, their change moves D3's energy by 87 meV per atom, by the program s-dftd3. In our tests of HSE06+D3, crystals in which it moved by over 8 meV per atom typically came out 2% larger in volume than in r²SCAN+rVV10, and others 3% smaller. So this cell and its energy may be false.", "D3's coefficients change steeply with this crystal's size, which may have given it a false cell, energy, modulus or magnetic order."]}}, "run_times": {"this_calculation": ["The learned potential PET-MAD, first guess at the structure, which DFT may not use (42 atoms): 17 s on 4 vCPUs (AMD EPYC).", "revPBE+D3 single point, 2 runs (42 atoms): 13 s (20 k-points, spin-polarised) and 15 s (60 k-points) on 16 vCPUs (AMD EPYC).", "revPBE+D3 relaxation (42 atoms, 20 k-points, 6 steps): 15 s on 16 vCPUs (AMD EPYC).", "revPBE+D3 single point with band energies, 2 runs (42 atoms, 20 k-points): 11 s (bands at 10 k-points) and 25 s (bands at 47 k-points) on 16 vCPUs.", "s-dftd3, D3 dispersion energies at several volumes (42 atoms): 1 s on 4 vCPUs (AMD EPYC).", "Together these used 22 vCPU-minutes."]}}